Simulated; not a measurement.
{"formula": "Y6TeSe3S2", "space_group": "C2/m", "property": "relaxed structure and formation energy", "method": {"name": "r²SCAN", "program": "dft", "known_error": "On compounds other than oxides and halides in our tests, it missed measured formation enthalpies by 0.06 eV per atom and volumes by 1.6% on average. Its competing phases and elements may have used any of our builds. Put on one zero, their energies agreed within 0.13 meV per atom in nine of ten, but about one magnetic run in fifty ended in another state."}, "notes": ["A learned potential took the relaxation's first steps, and DFT finished it. No distortion of lower symmetry was looked for, except any that an order of spins or orbitals brings, so the crystal may be unstable against one.", "The values with spin–orbit coupling rest on a further run, with no atom moved. All the others leave it out.", "The hull is built from a list of measured and predicted phases of these elements, in the same method. Most of those were relaxed by a learned potential and then loosely by DFT, which in a few left the potential's cell as it was.", "In our tests the cohesive energies of 22 transition metals missed by 0.4 eV per atom on average, and a compound carries its elements' errors in proportion.", "The states at the Fermi level are averaged over about 0.1 eV.", "A label such as Y1 counts that element's sites, in the structure's order.", "Our list of phases has no other structure of this formula, so none was compared."], "values": {"formation_energy_eV_per_atom": -1.986, "energy_above_hull_meV_per_atom": 55, "cohesive_energy_eV_per_atom": 5.36, "band_gap_eV": 0.0, "states_at_fermi_level_per_eV_per_atom": 0.45, "unenhanced_sommerfeld_coefficient_mJ_per_K2_per_mol_of_atoms": 1.05, "density_g_per_cm3": 5.56, "volume_Å3_per_atom": 23.94, "magnetic_order": "none", "formation_energy_with_spin_orbit_eV_per_atom": -1.984, "band_gap_with_spin_orbit_eV": 0.0, "states_at_fermi_level_with_spin_orbit_per_eV_per_atom": 0.45, "dimensions_of_bonding": 3, "is_polar": false, "nearest_neighbours_Å": {"Y–S": 2.74, "Y–Se": 2.79, "Y–Te": 3.0}, "neighbours": {"Y1": "3 S (1 at 2.74 and 2 at 2.77 Å) and 3 Se (1 at 2.97 and 2 at 3.01 Å) [YS₃Se₃ octahedron, angles 85 to 94°]", "Y2": "2 S at 2.76 Å, 3 Se (1 at 2.85 and 2 at 3.02 Å) and 1 Te at 3.03 Å [YS₂Se₃Te octahedron, angles 83 to 95°]", "Y3": "1 S at 2.74 Å, 3 Se (2 at 2.79 and 1 at 3.01 Å) and 2 Te at 3.00 Å [YSSe₃Te₂ octahedron, angles 84 to 96°]", "Te": "6 Y (4 at 3.00 and 2 at 3.03 Å)", "Se1": "6 Y (4 at 2.79 and 2 at 2.97 Å)", "Se2": "6 Y (1 at 2.85, 3 at 3.01 and 2 at 3.02 Å)", "S": "6 Y (2 at 2.74, 2 at 2.76 and 2 at 2.77 Å)"}, "shortest_distances_of_other_pairs_Å": {"Y–Y": 3.75}, "lowest_mixture_of_other_formulas": [{"formula": "Y2SeS", "space_group": "R-3m", "share_of_atoms": 0.667, "formation_energy_eV_per_atom": -2.153, "structure_is_from": "Alexandria"}, {"formula": "Y2TeSe", "space_group": "P6_3/mmc", "share_of_atoms": 0.333, "formation_energy_eV_per_atom": -1.82, "structure_is_by_analogy": true}], "energy_above_that_mixture_meV_per_atom": 55}, "structure": {"cell": {"a": 17.797, "b": 4.056, "c": 8.192, "beta": 103.64}, "sites": [["Y", "4i", 0.1716, 0, 0.5704], ["Y", "4i", 0.1746, 0, 0.1138], ["Y", "4i", 0.4877, 0, 0.7254], ["Te", "2a", 0, 0, 0], ["Se", "2c", 0, 0, 0.5], ["Se", "4i", 0.3384, 0, 0.1645], ["S", "4i", 0.3298, 0, 0.6609]], "relaxed_in": "r²SCAN", "before_relaxation": {"source": "a calculated one from the Alexandria database", "space_group": "C2/m", "cell": {"a": 17.801, "b": 4.062, "c": 8.24, "beta": 103.43}, "sites": [["Y", "4i", 0.1709, 0, 0.5711], ["Y", "4i", 0.1752, 0, 0.1136], ["Y", "4i", 0.488, 0, 0.7248], ["Te", "2a", 0, 0, 0], ["Se", "2c", 0, 0, 0.5], ["Se", "4i", 0.3392, 0, 0.1642], ["S", "4i", 0.3295, 0, 0.66]]}}, "notes_on_the_results": {"notes": ["Through its 3 Se and 3 S, Y1 shares edges with 12 Y, and corners with 6 Y (Y–S/Se–Y 172 to 180°). Through its 1 Te, 3 Se and 2 S, Y2 shares edges with 12 Y, and corners with 6 Y (Y–S/Se/Te–Y 171 to 180°). Through its 2 Te, 3 Se and 1 S, Y3 shares edges with 12 Y, and corners with 6 Y (Y–S/Se/Te–Y 171 to 180°).", "The formation energy is relative to hcp Y (ferromagnetic in r²SCAN, unlike the real metal; the moments lower that metal by about 40 meV per Y atom), trigonal Te, trigonal Se and orthorhombic S₈.", "No lower state came from starting with parallel spins."]}, "run_times": {"relaxation_and_ground_state": ["The learned potential PET-MAD, first guess at the structure, which DFT may not use (12 atoms): 15 s on 4 vCPUs (AMD EPYC).", "r²SCAN single point, 2 runs (12 atoms): 17 s (135 k-points, light settings) and 19 s (36 k-points, spin-polarised) on 4 vCPUs (AMD EPYC).", "r²SCAN single point, 3 runs (12 atoms): from 10 s (288 k-points) to 11 s (135 k-points, spin-polarised, light settings) on 16 vCPUs (AMD EPYC), summing to 31 s.", "r²SCAN relaxation (12 atoms, 162 k-points, 5 steps): 12 s on 16 vCPUs (AMD EPYC).", "r²SCAN single point with band energies (12 atoms, 160 k-points, bands at 225 k-points): 15 s on 16 vCPUs (AMD EPYC).", "r²SCAN single point with density of states (12 atoms, 80 k-points, 640-point k-mesh for the density of states): 14 s on 16 vCPUs (AMD EPYC).", "r²SCAN+SOC single point with density of states (12 atoms, 80 k-points, 640-point k-mesh for the density of states): 47 s on 16 vCPUs (AMD EPYC).", "Together these used 35 vCPU-minutes."]}}